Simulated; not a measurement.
{"formula": "VRhAs", "space_group": "Pnma", "property": "band gap", "method": {"name": "HSE06, without phonons or spin–orbit coupling", "program": "dft", "known_error": "In our tests on 44 magnetic insulators of 3d metals, HSE06 missed the measured gap, mostly an edge of absorption, by 0.7 eV on average, and was usually too wide."}, "notes": ["HSE06's band edges were sought on its k-mesh, at points where the ground state's bands lie at or near their edges, and where its own levels pointed to a narrower gap. So a place that symmetry doesn't fix is usually taken from those bands, and is only rough.", "HSE06 can open a false gap in a magnetic chalcogenide, pnictide or intermetallic compound of V, Cr, Fe, Co or Ni that is really a metal, or make a real gap far too wide: in one of our tests three times the measured one.", "Coordinates of k are in the reciprocal axes of the conventional cell.", "The remaining notes are on the crystal's structure and ground state.", "r²SCAN can choose the wrong magnetic order, or give one to a crystal that really has none."], "caution": "The crystal's structure or ground state is in some doubt; see the notes after the results.", "values": {"band_gap_eV": 0.25, "gap_type": "indirect", "valence_top_at": "Γ", "conduction_bottom_at": "near k = (0, 0.13, 0)", "least_direct_gap_eV": 0.32, "least_direct_gap_at": "near k = (0, 0.08, 0)"}, "structure": {"cell": {"a": 6.254, "b": 3.879, "c": 7.267}, "sites": [["V", "4c", 0.0299, 0.25, 0.1787], ["Rh", "4c", 0.1461, 0.25, 0.5633], ["As", "4c", 0.2538, 0.25, 0.8781]], "relaxed_in": "r²SCAN", "starting_structure": "a calculated one from the Materials Project"}, "ground_state": {"method": "r²SCAN", "program": "dft", "energy_above_hull_meV_per_atom": 0, "band_gap_eV": 0.12, "magnetic_order": "antiferromagnetic"}, "notes_on_the_results": {"notes": ["At their nearest, the two edges' k-points lie 0.21 Å⁻¹ apart.", "The remaining notes are on the crystal's structure and ground state.", "Calculated moments can open a gap as narrow as this crystal's in one that is really a metal, as r²SCAN's do in TaSe₂, though a real gap may also be wider."]}, "run_times": {"this_property": ["HSE06 single point with band energies, 3 runs (12 atoms, 54 k-points, spin-polarised): from 4.0 min (bands at 4 k-points) to 4.9 min (bands at 7 k-points) on 16 vCPUs (AMD EPYC), summing to 13 min.", "HSE06 single point (12 atoms, 54 k-points, spin-polarised): 2.1 min on 16 vCPUs (AMD EPYC).", "Together these used 4.2 vCPU-hours."]}}